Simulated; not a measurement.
{"formula": "CsCuAlF6", "space_group": "Pnma", "property": "magnetic ground state among collinear orders", "method": {"name": "r²SCAN+U (U = 3 eV on Cu)", "program": "dft", "known_error": "It can choose the wrong order, or give one to a crystal that really has none, and on three antiferromagnets of divalent Cu in our tests, r²SCAN with a U made the strongest coupling 1.3 to 1.9 times the measured one. Its competing phases and elements may have used one too. Put on one zero, their energies agreed within 0.13 meV per atom in nine of ten, but about one magnetic run in fifty ended in another state."}, "notes": ["The moments are spins alone, and a site's is that within a sphere whose radius is about 0.4 of its atom's shortest bond.", "In our tests on five chlorides and bromides, the gap in r²SCAN with a U was up to 1.5 eV too narrow. We have tested no fluoride, whose gap may be several eV too narrow."], "caution": "Some of these results are doubtful; see the notes after them.", "values": {"magnetic_order": "antiferromagnetic", "kind_of_order_is_decided_in_this_method": true, "net_moment_μB_per_formula_unit": 0.0, "site_moments_μB": {"Cu": [0.82, -0.82]}, "list_of_orders": [{"order": "the ground state's order (spins opposed in all of the Cu–Cu pairs at 3.50 Å, none at 6.23 Å and all at 6.84 Å)", "energy_meV_per_magnetic_atom": -13.6}, {"order": "spins opposed in all of the Cu–Cu pairs at 3.50 Å, all at 6.23 Å and none at 6.84 Å", "energy_meV_per_magnetic_atom": -13.6}, {"order": "spins opposed in all of the Cu–Cu pairs at 3.50 Å, half at 6.23 Å and half at 6.84 Å", "energy_meV_per_magnetic_atom": -13.6}, {"order": "spins opposed in half of the Cu–Cu pairs at 3.50 Å, half at 6.23 Å and half at 6.84 Å", "energy_meV_per_magnetic_atom": -6.8}, {"order": "parallel spins", "energy_meV_per_magnetic_atom": 0}]}, "structure": {"cell": {"a": 6.992, "b": 7.141, "c": 10.173}, "sites": [["Cs", "4c", 0.0114, 0.25, 0.3711], ["Cu", "4c", 0.2215, 0.25, 0.743], ["Al", "4a", 0, 0, 0], ["F", "4c", 0.0355, 0.25, 0.0381], ["F", "4c", 0.4669, 0.25, 0.8236], ["F", "8d", 0.1499, 0.0208, 0.8577], ["F", "8d", 0.2064, 0.553, 0.0975]], "relaxed_in": "r²SCAN+U (U = 3 eV on Cu)", "starting_structure": "a calculated one from the Materials Project"}, "ground_state": {"method": "r²SCAN+U", "program": "dft", "energy_above_hull_meV_per_atom": 0}, "notes_on_the_results": {"notes": ["By their coarse meshes of k-points, the list's energies can be several meV off.", "Spins are opposed in all of the Cu–Cu pairs at 3.50 Å. The spins form alternating (100) layers, 3.5 Å apart.", "This is the lowest state found from 14 collinear starts. The list's distances and energies, per Cu, are from rougher runs with fewer k-points, on the structure relaxed from parallel spins. With the full k-points, and relaxed only where that promised a gain, this state lies 13.6 meV per Cu below parallel spins. Relaxing this order promised next to no gain, so its structure is the one to which the parallel start relaxed. The list leaves out further states, from −6.8 up.", "The electrons with a U may settle in several states, and this is the lowest that a search found in this cell."]}}